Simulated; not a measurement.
{"formula": "Er2CdS4", "space_group": "Fd-3m", "property": "relaxed structure and ground state", "method": {"name": "PBE", "program": "our DFT code", "in_general": "The crystal is relaxed with density functional theory in our DFT code, a plane-wave PAW code, using PBE, a GGA functional, with spin. DFT starts from a learned potential's guess (PET-MAD or PET-OMat) where that lies near the starting structure, and from the starting structure too where the guess goes far. A few collinear magnetic orders are tried wherever a moment survives, and the relaxation keeps the starting symmetry unless such an order lowers it. All this is at 0 K, for perfectly ordered crystals, without zero-point energy, spin–orbit coupling, a Hubbard U or long-range dispersion forces.", "caveats": ["Holding 4f in the core can leave false steps in formation energy against La and Lu, which keep it in the valence. We haven't measured them in PBE. A frozen 4f shell overstates the lanthanides' contraction. In our r²SCAN tests against measured cells, insulators' volumes were typically 2% too large with Pr or Nd and 1 to 2% too small with Dy to Tm, against 0.5% too large with Y, La or Lu.", "Our PAW files hold the 4f electrons of Er in the core, as those of a trivalent ion, so its 4f moments and levels are left out unless a method treats that shell by name."]}, "notes": ["Er is calculated as trivalent, with its 4f electrons held in the core, so their moment and levels are left out. Its PAW file is pslibrary's, regenerated by Quantum ESPRESSO 7.5's atomic code with an added f projector that was set by agreement with VASP.", "Holding 4f in the core can leave false steps in formation energy against La and Lu, which keep it in the valence. We haven't measured them in PBE. A frozen 4f shell overstates the lanthanides' contraction. In our r²SCAN tests against measured cells, insulators' volumes were typically 2% too large with Pr or Nd and 1 to 2% too small with Dy to Tm, against 0.5% too large with Y, La or Lu."], "structure": {"origin_choice": 2, "cell": {"a": 11.216}, "sites": [["Er", "16c", 0, 0, 0], ["Cd", "8b", 0.375, 0.375, 0.375], ["S", "32e", 0.2422, 0.2422, 0.2422]], "relaxed_in": "PBE", "starting_structure": "a measured one from the Crystallography Open Database", "before_relaxation": {"space_group": "Fd-3m", "origin_choice": 2, "cell": {"a": 11.1}, "sites": [["Er", "16c", 0, 0, 0], ["Cd", "8b", 0.375, 0.375, 0.375], ["S", "32e", 0.2409, 0.2409, 0.2409]]}}, "values": {"volume_Å3_per_atom": 25.2, "density_g_per_cm3": 5.41, "formation_energy_eV_per_atom": -1.692, "band_gap_eV": 1.14, "least_direct_gap_eV": 1.14, "magnetic_order_without_4f_moments": "none"}, "measured": ["Measured at an unlisted temperature: a = 11.100 Å (Tomas et al., Materials Research Bulletin 13, 857, 1978; COD 1525393). The relaxed volume is 3.2% larger. In the measured cell, the relaxed fractional coordinates put every atom within 0.03 Å of its measured place."], "notes_on_the_results": {"notes": ["Relaxed Er₂CdS₄: space group Fd-3m, 14 atoms in the primitive cell, 25.20 Å³ per atom, 5.41 g/cm³", "Neighbours: Er has 6 S at 2.72 Å [ErS₆ octahedron, angles 86 to 94°]. Cd has 4 S at 2.58 Å [CdS₄ tetrahedron]. S has 1 Cd at 2.58 Å and 3 Er at 2.72 Å. The shortest Er–Er distance is 3.97 Å.", "Formation energy: −1.692 eV per atom, from hcp Er (space group P6_3/mmc), hcp Cd (space group P6_3/mmc) and orthorhombic S₈ (space group Fddd).", "Magnetism: no moments survive from a start with parallel spins. Er's 4f moment is left out, since its 4f electrons are held in the core.", "Band gap (PBE): 1.14 eV, direct, at Γ."]}, "run_times": {"this_calculation": ["Our DFT code, PBE single point, 2 runs (14 atoms): 10 s (5×5×5 k-mesh) and 22 s (3×3×3 k-mesh, spin-polarised) on 4 vCPUs (Intel Xeon).", "Our DFT code, PBE relaxation (14 atoms, 3×3×3 k-mesh, 5 steps): 40 s on 4 vCPUs (Intel Xeon).", "Our DFT code, PBE single point with band energies, 2 runs (14 atoms, 3×3×3 k-mesh): 10 s (bands at 2 k-points) and 14 s (bands at 20 k-points) on 4 vCPUs (Intel Xeon).", "Together these used 6.4 vCPU-minutes."]}}